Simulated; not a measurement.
{"formula": "CeZrMoO6", "space_group": "P4_2nm", "property": "relaxed structure and formation energy", "method": {"name": "r²SCAN+U (U = 1 eV on Ce and 2.7 eV on Mo)", "program": "dft", "known_error": "On oxides and halides of Ce and uranium in our tests, it missed measured formation enthalpies by 0.04 eV per atom on average."}, "notes": ["A learned potential took the relaxation's first steps, and DFT finished it. No distortion of lower symmetry was looked for, except any that an order of spins or orbitals brings, so the crystal may be unstable against one.", "The hull is built from a list of measured and predicted phases of these elements, in the same method. Most of those were relaxed by a learned potential and then loosely by DFT, which in a few left the potential's cell as it was.", "The energies of the metals with a U, and of O₂, F₂ and Cl₂, each have a shift that is fitted to measured formation enthalpies.", "A label such as O1 counts that element's sites, in the structure's order.", "Our list of phases has no other structure of this formula, so none was compared.", "The gap in r²SCAN+U may be too narrow, but a U on Mo or W can also open a gap in a crystal that is really a metal.", "r²SCAN+U can choose the wrong magnetic order, or give one to a crystal that really has none."], "caution": "Some of these results are doubtful; see the notes after them.", "structure": {"cell": {"a": 4.896, "c": 10.019}, "sites": [["Ce", "2a", 0, 0, 0], ["Zr", "2a", 0, 0, 0.3365], ["Mo", "2a", 0, 0, 0.6705], ["O", "4c", 0.1825, 0.1825, 0.5058], ["O", "4c", 0.1998, 0.1998, 0.8214], ["O", "4c", 0.2089, 0.2089, 0.1805]], "relaxed_in": "r²SCAN+U (U = 1 eV on Ce and 2.7 eV on Mo)", "before_relaxation": {"source": "a calculated one from the Alexandria database", "space_group": "P4_2nm", "cell": {"a": 4.957, "c": 10.107}, "sites": [["Ce", "2a", 0, 0, 0], ["Zr", "2a", 0, 0, 0.3364], ["Mo", "2a", 0, 0, 0.6702], ["O", "4c", 0.184, 0.184, 0.5053], ["O", "4c", 0.1992, 0.1992, 0.823], ["O", "4c", 0.2066, 0.2066, 0.1792]]}}, "values": {"formation_energy_eV_per_atom": -3.086, "energy_above_hull_meV_per_atom": 135, "band_gap_eV": 1.06, "gap_is_direct": false, "least_direct_gap_eV": 1.07, "density_g_per_cm3": 5.85, "volume_Å3_per_atom": 13.34, "magnetic_order": "ferromagnetic", "kind_of_order_is_decided_in_this_method": true, "net_moment_μB_per_formula_unit": 2.0, "dimensions_of_bonding": 3, "is_polar": true, "nearest_neighbours_Å": {"Mo–O": 2.02, "Zr–O": 2.08, "Ce–O": 2.2}, "neighbours": {"Ce": "6 O (2 at 2.20, 2 at 2.26 and 2 at 2.32 Å) [CeO₆ octahedron, angles 75 to 104°]", "Zr": "6 O (2 at 2.08, 2 at 2.12 and 2 at 2.13 Å) [ZrO₆ octahedron, angles 73 to 101°]", "Mo": "6 O (2 at 2.02, 2 at 2.05 and 2 at 2.08 Å) [MoO₆ octahedron, angles 75 to 100°]", "O1": "1 Mo at 2.08 Å, 1 Zr at 2.12 Å and 1 Ce at 2.20 Å", "O2": "1 Mo at 2.05 Å, 1 Zr at 2.08 Å and 1 Ce at 2.26 Å", "O3": "1 Mo at 2.02 Å, 1 Zr at 2.13 Å and 1 Ce at 2.32 Å"}, "shortest_distances_of_other_pairs_Å": {"Ce–Mo": 3.3, "Zr–Mo": 3.35, "Ce–Zr": 3.37}, "lowest_mixture_of_other_formulas": [{"formula": "CeO2", "space_group": "Fm-3m", "share_of_atoms": 0.333, "formation_energy_eV_per_atom": -3.768, "structure_is_from": "the Materials Project"}, {"formula": "MoO2", "space_group": "P4_2/mnm", "share_of_atoms": 0.333, "formation_energy_eV_per_atom": -2.052, "structure_is_from": "the Materials Project"}, {"formula": "ZrO2", "space_group": "P2_1/c", "share_of_atoms": 0.333, "formation_energy_eV_per_atom": -3.841, "structure_is_from": "the Materials Project"}], "energy_above_that_mixture_meV_per_atom": 135}, "notes_on_the_results": {"notes": ["Through its 6 O, Ce shares edges with 1 Zr and 1 Mo, and corners with 4 Zr and 4 Mo. Through its 6 O, Zr shares edges with 1 Ce and 1 Mo, and corners with 4 Ce and 4 Mo. Through its 6 O, Mo shares edges with 1 Ce and 1 Zr, and corners with 4 Ce and 4 Zr.", "The formation energy is relative to Ce's fitted energy, ω-Zr (not its usual form), Mo's fitted energy and O₂'s fitted energy.", "Occupations of the f and d shells' natural orbitals, out of 1 for each spin, with U = 1 eV on Ce and 2.7 eV on Mo: Ce, majority 0.15, 0.14, 0.13, 0.04, 0.03 × 2, 0.00 and minority 0.11, 0.10, 0.06, 0.03 × 3, 0.00; Mo, majority 0.95 × 2, 0.36, 0.35, 0.27 and minority 0.33, 0.32, 0.19, 0.16, 0.14.", "The electrons with a U may settle in several states, and this is the lowest that a search found in this cell.", "The band gap is indirect, from a point near k = (0.23, 0.23, 0.5) to A. Both edges of the gap belong to the majority spin. The least direct gap within one spin lies at a point near k = (0.23, 0.23, 0.5). Here k is in the reciprocal axes of the conventional cell."]}, "run_times": {"relaxation_and_ground_state": ["The learned potential PET-MAD, first guess at the structure, which DFT may not use (18 atoms): 16 s on 4 vCPUs (AMD EPYC).", "r²SCAN+U single point, 10 runs: from 27 s (18 atoms, 32 k-points, spin-polarised, light settings) to 2.2 min (18 atoms, 75 k-points, spin-polarised) on 4 vCPUs (Intel Xeon), summing to 12 min.", "r²SCAN+U single point, 7 runs (spin-polarised): from 31 s (36 atoms, 32 k-points, light settings) to 1.8 min (36 atoms, 100 k-points) on 16 vCPUs (Intel Xeon), summing to 7.4 min.", "r²SCAN+U search for the lowest filling of the orbitals, 2 runs (18 atoms, 18 k-points, spin-polarised, light settings): 25 s to 1.9 min each on 4 vCPUs (Intel Xeon).", "r²SCAN+U relaxation (18 atoms, 72 k-points, spin-polarised, 8 steps): 2.6 min on 16 vCPUs (Intel Xeon).", "r²SCAN+U single point with band energies, 2 runs (18 atoms, 200 k-points, spin-polarised): 61 s (bands at 31 k-points) and 81 s (bands at 46 k-points) on 16 vCPUs (Intel Xeon).", "Together these used 4.2 vCPU-hours."]}}